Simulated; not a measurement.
{"formula": "Ca4Ni3C5", "space_group": "C2/m", "property": "electric field gradients and quadrupole couplings", "method": {"name": "r²SCAN", "program": "our DFT code", "known_error": "In our tests on 74 crystals, 83 quadrupole couplings of various elements lay typically 10% from the measured ones, and within 25% four times in five, though small ones can be far off."}, "notes": ["The gradients are for atoms at rest. Vzz is the tensor's principal value of largest size. A coupling is the size of eQVzz/h, for the isotope's tabulated quadrupole moment Q (Stone, IAEA, INDC(NDS)-0833, 2021). A site's number counts its element's sites in the structure's order."], "caution": "Some of these results are doubtful; see the notes after them.", "values": {"sites": {"Ca1": {"Vzz_1e21_V_per_m2": 2.64, "asymmetry": 0.54, "Vzz_axis": "at 33° to its shortest bond (to C)", "isotope": "43Ca", "quadrupole_coupling_size_MHz": 2.61, "highest_NQR_line_MHz": 0.542}, "Ca2": {"Vzz_1e21_V_per_m2": -3.79, "asymmetry": 0.49, "Vzz_axis": "towards a neighbouring C", "isotope": "43Ca", "quadrupole_coupling_size_MHz": 3.74, "highest_NQR_line_MHz": 0.781}, "Ni1": {"Vzz_1e21_V_per_m2": -4.87, "asymmetry": 0.47, "isotope": "61Ni", "quadrupole_coupling_size_MHz": 19.1, "highest_NQR_line_MHz": 9.9}, "Ni2": {"Vzz_1e21_V_per_m2": 7.7, "asymmetry": 0.37, "isotope": "61Ni", "quadrupole_coupling_size_MHz": 30.2, "highest_NQR_line_MHz": 15.4}, "C1": {"Vzz_1e21_V_per_m2": 3.3, "asymmetry": 0.18}, "C2": {"Vzz_1e21_V_per_m2": -4.48, "asymmetry": 0.04}, "C3": {"Vzz_1e21_V_per_m2": -5.36, "asymmetry": 0.02}}}, "structure": {"cell": {"a": 11.048, "b": 3.744, "c": 9.745, "beta": 112.55}, "sites": [["Ca", "4i", 0.1001, 0, 0.3983], ["Ca", "4i", 0.2556, 0, 0.8368], ["Ni", "2a", 0, 0, 0], ["Ni", "4i", 0.4589, 0, 0.163], ["C", "2b", 0, 0.5, 0], ["C", "4i", 0.3277, 0, 0.3889], ["C", "4i", 0.3983, 0, 0.3094]], "relaxed_in": "r²SCAN", "starting_structure": "a calculated one from the Materials Project"}, "ground_state": {"method": "r²SCAN", "program": "our DFT code", "energy_above_hull_meV_per_atom": 0, "magnetic_order": "none"}, "notes_on_the_results": {"notes": ["The gradient at Ni1 and Ni2 is less sure than the known error says. In our repeats of gradients over 0.3 × 10²¹ V/m² that passed our other checks, our DFT code's and VASP's sizes differed by over a quarter at 17 of 48 sites of Ni and 12 of 44 of Ir, against 4% of all others.", "At Ni1, Ni2, C1, C2 and C3, a coarser mesh of k-points may change the gradient by up to a quarter, or by 0.04 × 10²¹ V/m² where it is small."]}, "run_times": {"this_property": ["Our DFT code, r²SCAN single point with electric field gradients, 2 runs (12 atoms): 17 s (540 k-points) and 31 s (1,080 k-points) on 16 vCPUs."]}}